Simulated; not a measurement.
{"formula": "MgZnSe2", "space_group": "P-4m2", "property": "a dopant's or impurity's charge states, levels and formation energy", "of": {"defect": "Sc on Zn's site"}, "series": ["Guests on Zn's site in MgZnSe2 (P-4m2)", "Sc on Zn's site in different crystals"], "results": {"r²SCAN+rVV10": {"method": {"name": "r²SCAN+rVV10 supercell at one k-point, searched from several starting structures in PBEsol, corrected for its size, and set against HSE06's band edges, with the energies of the states that are stable or nearly so from a larger supercell of 96 atoms", "program": "VASP 6.6.1 for the supercells and the alignment of the band edges, and our DFT code for the host's permittivities, gap in HSE06 and competing phases, with our own scripts for the search, the relaxations and the size correction", "known_error": "As it's run here, 16 levels of single donors were 0.12 eV from measured ones on average, or 39% of their mean depth. It gave no value for 4 more, which may be the harder ones. The tests of the method as it's run here weren't blind: the calculation, and our rules for which values count, were refined after results on those cases had been seen, though nothing was fitted to them. With earlier builds and no larger supercell, a blind test missed our pass mark on 20 donors, whose depths were 0.15 eV from measured ones on average (75% of the mean depth). Formation energies were checked only for 8 interstitial 3d metals in Si, and were 0.43 eV (16%) from measured ones on average, and mostly too low.", "formation_energies": "They are VASP's, all lowered by 0.02 eV, which is our DFT code's difference from it on single points at a charge of +1, each with its own elements. That is because VASP's PAW files here are lighter."}, "values": {"host_band_gap_in_HSE06_eV": 2.94, "stable_charges": [1, 0], "further_charges_may_be_stable": true, "transition_levels": [{"charges": "+1/0", "rests_on": "the carrier's orbital in the distorted cell without it, which avoids self-interaction", "above_valence_band_eV": 2.4, "below_conduction_band_eV": 0.54, "kind": "electron localised at the defect"}], "formation_energy_with_fermi_level_at_valence_band_top_eV": {"+1": -0.98, "0": 1.42, "-1": 4.79}, "formation_energy_with_fermi_level_in_mid_gap_eV": 0.5, "growth_for_these_energies": {"favours_the_defect": "most", "chemical_potentials_from_elements_at_0_K_eV": {"Sc": -2.46, "Zn": 0.0}, "in_equilibrium_with": ["the phases into which the crystal would decompose, in its place", "elemental Zn", "solid ZnSe from the Materials Project", "solid Sc₂Se₃ from the Materials Project"]}, "unpaired_electrons": {"+1": 0, "0": 1}, "capture_of_a_carrier": {"charge_before": 0, "captures": "hole", "zero_phonon_line_eV": 2.4, "relaxation_energy_eV": 0.35, "mean_phonon_energy_meV": 28, "huang_rhys_factor": 12.5, "classical_barrier_to_nonradiative_capture_eV": 2.95, "emission_peak_if_radiative_eV": 2.04, "emission_width_at_300_K_eV": 0.33}}, "bader_charges": {"method": "Bader's partition of r²SCAN+rVV10's density in our DFT code, on VASP's structures and spins, in units of e. They are usually much smaller than formal charges.", "by_the_cell's_charge": {"+1": {"guest": 1.8, "atom_that_it_replaces": 0.85, "nearest_neighbours": [{"element": "Se", "count": 4, "mean_charge": -1.33, "in_the_perfect_crystal": -1.25}]}}}, "second_code": {"method": "Our DFT code repeated the stable states in r²SCAN+rVV10 as single points on VASP's structures and spins, with its own PAW files and its own energies of the elements. It then searched each for a lower electronic state, with the spin free and the atoms held. The structures, the band edges, any change in a larger supercell and any hydrogen-like estimate are taken from the first calculation, so those aren't checked. For a localised carrier only the closed shell at its structure was repeated, since its energy is taken from that.", "levels_above_valence_band": {"(+1/0)": {"VASP_eV": 2.4, "dft_eV": 2.4, "difference_as_percent_of_the_gap": -0.1}}, "formation_energy_from_the_elements_in_mid_gap": {"VASP_eV": -1.94, "dft_eV": -1.97, "difference_as_percent": -1.2}, "search_by_charge": {"+1": "It found no state more than 0.05 eV lower."}}}, "HSE06": {"method": {"name": "HSE06 supercell at one k-point, with the atoms relaxed from where r²SCAN+rVV10 left them after a search in PBEsol, and corrected for its size, with r²SCAN+rVV10's changes of energy in a larger supercell of 96 atoms", "program": "Our DFT code, after the semilocal runs in VASP 6.6.1, with our own scripts for the search, the relaxations and the size correction", "known_error": "As it's run here, 19 levels of single donors were 0.10 eV from measured ones on average, or 32% of their mean depth. It gave no value for 1 more, which may be the harder ones. The tests of the method as it's run here weren't blind: the calculation, and our rules for which values count, were refined after results on those cases had been seen, though nothing was fitted to them. With an earlier build of VASP, no larger supercell and the atoms held, a blind test missed our pass mark on 20 donors, whose depths were 0.13 eV from measured ones on average (59% of the mean depth)."}, "values": {"host_band_gap_eV": 2.94, "stable_charges": [1, 0], "further_charges_may_be_stable": true, "transition_levels": [{"charges": "+1/0", "above_valence_band_eV": 2.78, "below_conduction_band_eV": 0.16}], "capture_of_a_carrier": {"charge_before": 0, "captures": "hole", "zero_phonon_line_eV": 2.78, "relaxation_energy_eV": 0.29, "mean_phonon_energy_meV": 30, "huang_rhys_factor": 9.9, "classical_barrier_to_nonradiative_capture_eV": 5.25, "emission_peak_if_radiative_eV": 2.49, "emission_width_at_300_K_eV": 0.31}}}, "DD-RSH-CAM": {"method": {"name": "DD-RSH-CAM supercell at one k-point, with the atoms relaxed from where r²SCAN+rVV10 left them after a search in PBEsol, and corrected for its size, with r²SCAN+rVV10's changes of energy in a larger supercell of 96 atoms", "program": "Our DFT code, after the semilocal runs in VASP 6.6.1, with our own scripts for the search, the relaxations and the size correction", "known_error": "As it's run here, 20 levels of single donors were 0.15 eV from measured ones on average, or 50% of their mean depth, and mostly too deep. The tests of the method as it's run here weren't blind: the calculation, and our rules for which values count, were refined after results on those cases had been seen, though nothing was fitted to them. With an earlier build of VASP, no larger supercell and the atoms held, a blind test missed our pass mark on 17 donors, whose depths were 0.19 eV from measured ones on average (79% of the mean depth)."}, "values": {"host_band_gap_eV": 3.75, "stable_charges": [1, 0], "further_charges_may_be_stable": true, "transition_levels": [{"charges": "+1/0", "above_valence_band_eV": 3.27, "below_conduction_band_eV": 0.48}]}}}, "formation_energy_from_the_elements_in_mid_gap": {"about": "The guest comes from its element at 0 K, and any atom that it replaces returns to its own, so no compound limits their chemical potentials. The Fermi level is in the middle of HSE06's gap, and each method has its own lowest charge there. The elements have r²SCAN's structures and magnetic orders in each method, but for weak moments and moves worth under 0.05 eV, and any change that r²SCAN found in a larger supercell is added in each. Unless it's noted otherwise, the r²SCAN and rev-vdW-DF2 values are VASP's, shifted by our DFT code's difference from it on single points in r²SCAN. The HSE06 value comes from the same code and supercells as its levels, with no dispersion forces. The rev-vdW-DF2 value comes from single points in VASP on r²SCAN's structures and spins, at each charge within 0.5 eV of the lowest in r²SCAN. HSE06's and rev-vdW-DF2's formation energies haven't been checked against measurements. HSE06's value rests on elemental Sc, and a hybrid is poorly suited to a metal with partly filled d bands.", "r²SCAN+rVV10": {"program": "VASP, shifted towards our DFT code", "charge": 1, "energy_eV": -1.97}, "HSE06": {"program": "our DFT code", "charge": 1, "energy_eV": -1.85, "by_charge_with_fermi_level_at_valence_band_top_eV": {"+1": -3.32, "0": -0.53}}, "rev-vdW-DF2": {"program": "VASP, shifted towards our DFT code", "charge": 1, "energy_eV": -1.72}, "agreement": {"on_the_sign": "they agree", "spread_eV": 0.25, "spread_as_percent_of_the_mean_size": 14}}, "explaining_quantities": {"about": "These are for the first supercell, and the charges that came out stable, except those whose energy is only an estimate. Each functional relaxes from the last one's structure, and stops once it's predicted to gain under 8 meV more (16 in r²SCAN, after its first step), so distances may be a few hundredths of an Å off its own minimum, or still the last one's. One k-point can split bonds that should be equal, by as much as 6% for a soft centre in a narrow gap, and so a splitting of that size doesn't show a real distortion. A guest's move off its site may be false too. Orbitals are Kohn–Sham ones at the supercell's one k-point, which misses the band edges, and count from that functional's own valence-band top with no correction for the cell's charge, so they aren't transition levels. The nearest atoms needn't all be bonded.", "host_band_edges_on_r²SCAN+rVV10's_structure_with_the_mean_potentials_aligned": {"r²SCAN+rVV10": {"valence_band_top_eV": 0.0, "conduction_band_bottom_eV": 2.42}, "HSE06": {"valence_band_top_eV": -0.35, "conduction_band_bottom_eV": 2.6}}, "host_static_permittivity_in_r²SCAN_principal_values": [7.8, 8.1, 8.1], "r²SCAN+rVV10": {"moments_and_shares": "within VASP's atomic spheres", "nearest_atoms_of_the_replaced_atom_Å": {"Se": [2.47, 2.47, 2.47, 2.47]}, "by_charge": {"+1": {"no_atom_moved_in_this_functional": true, "nearest_atoms_Å": {"Se": [2.56, 2.56, 2.57, 2.57]}, "guest_off_its_site_Å": 0.01, "largest_move_of_a_host_atom_Å": 0.11, "the_cell's_moment_μB": 0, "highest_filled_orbital": {"eV": -0.29, "percent_on_the_guest": 0}, "lowest_empty_orbital": {"eV": 2.54, "percent_on_the_guest": 81}}, "0": {"nearest_atoms_Å": {"Se": [2.65, 2.65, 2.65, 2.66]}, "guest_off_its_site_Å": 0.01, "largest_move_of_a_host_atom_Å": 0.2, "percent_of_the_trapped_carrier_on_the_guest": 88}}}, "HSE06": {"moments_and_shares": "Hirshfeld's and Voronoi's, in our DFT code", "nearest_atoms_of_the_replaced_atom_Å": {"Se": [2.47, 2.47, 2.47, 2.47]}, "by_charge": {"+1": {"no_atom_moved_in_this_functional": true, "nearest_atoms_Å": {"Se": [2.56, 2.57, 2.57, 2.57]}, "guest_off_its_site_Å": 0.01, "largest_move_of_a_host_atom_Å": 0.11, "the_cell's_moment_μB": 0, "highest_filled_orbital": {"eV": -0.32, "percent_on_the_guest": 0}, "lowest_empty_orbital": {"eV": 3.29, "percent_on_the_guest": 62}}, "0": {"nearest_atoms_Å": {"Se": [2.61, 2.61, 2.62, 2.62]}, "guest_off_its_site_Å": 0.01, "largest_move_of_a_host_atom_Å": 0.16, "the_cell's_moment_μB": 1, "moment_on_the_guest_μB": 0.73, "highest_filled_orbital": {"eV": 2.76, "percent_on_the_guest": 71}, "lowest_empty_orbital": {"eV": 4.02, "percent_on_the_guest": 2}}}}, "DD-RSH-CAM": {"moments_and_shares": "Hirshfeld's and Voronoi's, in our DFT code", "nearest_atoms_of_the_replaced_atom_Å": {"Se": [2.48, 2.48, 2.48, 2.48]}, "by_charge": {"+1": {"nearest_atoms_Å": {"Se": [2.54, 2.54, 2.54, 2.54]}, "guest_off_its_site_Å": 0.0, "largest_move_of_a_host_atom_Å": 0.09, "the_cell's_moment_μB": 0, "highest_filled_orbital": {"eV": -0.32, "percent_on_the_guest": 0}, "lowest_empty_orbital": {"eV": 4.27, "percent_on_the_guest": 49}}, "0": {"nearest_atoms_Å": {"Se": [2.62, 2.62, 2.62, 2.63]}, "guest_off_its_site_Å": 0.01, "largest_move_of_a_host_atom_Å": 0.16, "the_cell's_moment_μB": 1, "moment_on_the_guest_μB": 0.77, "highest_filled_orbital": {"eV": 2.68, "percent_on_the_guest": 74}, "lowest_empty_orbital": {"eV": 4.84, "percent_on_the_guest": 2}}}}}, "structure": {"host": {"relaxed_in": "r²SCAN+rVV10", "relaxed_by": "our DFT code", "cell": {"a": 4.081, "c": 5.816}, "sites": [["Mg", "1a", 0, 0, 0], ["Zn", "1c", 0.5, 0.5, 0.5], ["Se", "2g", 0, 0.5, 0.2628]], "starting_structure": "an ordered model of a disordered alloy, made by putting other elements into a structure from the Materials Project or the Crystallography Open Database and relaxing it with the learned potential PET-OMat"}, "defect_in_r²SCAN+rVV10": {"supercell_vectors_Å": [[-4.081, -8.161, -5.816], [4.081, -8.161, 5.816], [-8.161, 4.081, 5.816]], "the_16_nearest_atoms_from_the_guest_by_charge_Å": {"+1": [["Se", 0.0, -2.13, 1.42], ["Se", -0.01, 2.14, 1.42], ["Se", 2.13, 0.01, -1.43], ["Se", -2.13, 0.0, -1.44], ["Mg", 2.08, -2.05, 2.94], ["Mg", 2.07, 2.06, 2.94], ["Mg", -2.08, -2.05, 2.94], ["Mg", 2.05, -2.07, -2.95], ["Mg", -2.08, 2.06, 2.95], ["Mg", -2.05, -2.07, -2.96], ["Zn", 0.01, -4.16, -0.06], ["Mg", 2.05, 2.09, -2.96], ["Zn", -0.01, 4.16, -0.06], ["Mg", -2.05, 2.08, -2.97], ["Zn", 4.16, 0.01, 0.05], ["Zn", -4.17, 0.0, 0.02]], "0": [["Se", 0.0, 2.2, 1.47], ["Se", 0.0, -2.2, 1.48], ["Se", -2.21, 0.0, -1.46], ["Se", 2.22, 0.01, -1.46], ["Mg", 2.06, -2.05, -2.93], ["Mg", -2.07, 2.04, -2.95], ["Zn", 0.02, -4.14, 0.0], ["Zn", -0.02, 4.14, -0.01], ["Mg", 2.07, -2.06, 2.94], ["Mg", -2.08, -2.05, -2.94], ["Mg", 2.07, 2.06, -2.94], ["Mg", 2.06, 2.07, 2.94], ["Mg", -2.06, -2.06, 2.95], ["Mg", -2.06, 2.07, 2.95], ["Zn", 4.17, 0.01, 0.03], ["Zn", -4.17, -0.01, 0.0]]}}}, "notes": {"on all the methods": ["Charges from +1 to −3 were calculated, in a supercell of 48 atoms whose images lie 10.8 Å apart. There, at one mean-value k-point, away from Γ, VASP relaxed 45 defect structures with PBEsol, and then, with r²SCAN+rVV10, the best at each charge that the defect held. A relaxation stops, often at its first step in the second functional, once it is predicted to gain under 4 meV more in the first or 8 meV in the second (16 after its first step), and that gain is counted. One that runs out of steps may have up to 50 meV left. The size correction (after Kumagai and Oba) uses a static permittivity of 7.8 to 8.1 by axis. Of the structures in PBEsol, 20 began from random distortions, at charges of +1, 0 and −1. Where PBEsol left other forms near the best there, the lowest few were relaxed in r²SCAN+rVV10 too. Last, four in PBEsol began from the best structure of a nearby charge. That stage found no clearly lower state that is counted. Its best at −2 and −3 was so far from stable in PBEsol that it was taken no further.", "Only the nearest neighbours are listed, so longer bonds may be left out.", "Every value leaves out spin–orbit coupling, which in r²SCAN+rVV10 narrows the host's gap by 0.12 eV (5%).", "The host was relaxed with its symmetry kept. On a coarser k-mesh that both codes took, VASP's gap with the supercell's PAW files differs from our DFT code's in HSE06 by −0.015 eV (−0.5%), and in DD-RSH-CAM by −0.023 eV (−0.6%).", "DD-RSH-CAM's share of exact exchange comes from the electronic permittivity in r²SCAN, and wasn't made self-consistent. Fitted to the screening in the random-phase approximation on r²SCAN's bands, its inverse range is 1.19 Å⁻¹.", "The search can still miss a lower structure. In 91 settled defects of a random sample, twelve further random starting structures at each charge that they held lowered the least energy at some Fermi level by over 0.1 eV in 11, in r²SCAN's first supercell. The median of those falls was 0.4 eV (17% of the gap), and the largest 1.9 eV. Counting unstable charges too, 27 of 424 states fell by over 0.1 eV. This record's values include no such further random structures.", "To scale any error here, 0.1 eV is 3.4% of this crystal's gap in HSE06. The tests and other runs of ours that the methods' notes cite mostly used earlier builds of the programs."], "on r²SCAN+rVV10": ["Aligned by the mean electrostatic potential, HSE06's valence-band top lies 0.35 eV below r²SCAN+rVV10's, and its conduction-band bottom 0.18 eV above r²SCAN+rVV10's, whose gap is 2.42 eV with the supercell's settings. Unless it is said below, a deep level stays put while those edges move, so its depth changes by that edge's shift.", "With r²SCAN+rVV10, VASP also relaxed the states that are stable or nearly so in a larger supercell, of 96 atoms whose images lie 14.2 Å apart, and corrected them likewise. That changed their energies by +0.03 eV at +1 and +0.06 eV at 0 with the electron trapped. The results include those changes, while the structures and the relaxation that follows a capture are the first cell's. Any other charge takes the change of the nearest one that was repeated without a trapped carrier. Counting from the valence-band top, the first cell alone gave (+1/0) at 2.38 eV.", "At the level (+1/0) the electron is localised on a single Sc (one with 4 Se neighbours). Its energy is taken from the orbital that it fills, in the distorted cell with that orbital empty, since r²SCAN would spread it out, and moves with the conduction-band bottom from r²SCAN to HSE06. It isn't known whether the defect can turn negative, since no starting structure put a second electron into the first one's distortion.", "At a charge of +1, it has 4 Se at 2.56 Å, where Zn had 4 Se at 2.46 Å. At a charge of 0 the defect has the localised electron. 88% of its orbital is on one Sc. The Sc's 4 bonds to Se, of 2.56 Å, lengthen by 0.09 Å.", "At a charge of −1 it or the atoms near it can rearrange, but the best such structure that was found misses being stable by 0.42 eV where it comes nearest: it has 4 Se at 2.57 to 2.74 Å and 1 Zn at 2.72 Å, where Zn had 4 Se at 2.46 Å, and lies 0.3 Å off the site, and one Zn atom has moved 1.5 Å towards the defect's site.", "These energies put the crystal 29 meV per atom above its competing phases of other formulas, which is within the functional's error, so it is taken as level with them, which narrows the chemical potentials' range or fixes them.", "At a charge of 0 the defect can capture a hole from the valence-band top, which frees 2.40 eV. The atoms then move, by 2.0 amu^½ Å in mass-weighted distance, and give 0.35 eV to phonons, so the emission peaks at 2.04 eV. Of that relaxation, 0.13 eV is the correction for the cell's size, mostly for the ions' polarisation beyond it. The motion and its forces are only those within the cell. By the forces that set off that motion, the phonons' mean energy is 28 meV, and so the Huang–Rhys factor is 12. That makes the band 0.24 eV wide at half its height in the cold, and 0.33 eV at 300 K. The two states' parabolas cross 2.9 eV up, which is the classical barrier to capture without light. Any error in HSE06's gap passes into these energies. Stiff modes rule the phonons' mean energy, so the Huang–Rhys factor is a lower bound. In our tests of an earlier version of this method in GaN, emission peaks were 0.15 to 0.9 eV too low, or 4 to 26% of its gap.", "Where Sc has a partly filled d or f shell, its levels are less sure, since r²SCAN misplaces such a shell. At a charge of −1 the extra electrons spread widely from each of the search's usual starting structures that settled in PBEsol, whose conduction band lies too low. So three distorted starting structures were relaxed again at a k-point where that band lies 0.62 eV higher. The lowest structure that kept those electrons localised was relaxed in r²SCAN+rVV10 at the usual k-point, and kept them there too.", "With the Fermi level less than 0.98 eV above the valence-band top its energy is below zero, so it would form until it had pushed the Fermi level back.", "HSE06 often makes so wide a gap too narrow, by a few tenths of an eV or, in the widest, by over 2 eV, so levels may lie further from one edge or both than is given, and one just inside the true gap may be missed. The edges' error also passes into the formation energies of charged states, and of those with a shallow or localised carrier.", "The chemical potentials rest on energies at 0 K in r²SCAN+rVV10, by our DFT code, of the elements, the host and any competing phases, each relaxed within its symmetry and searched for lower magnetic states in small cells. Those phases were picked from lists of known and predicted crystals by earlier calculations and learned potentials' estimates, so one may have been missed. Unmeasured cells that seem to be only the host with a little of the guest weren't counted."], "on HSE06": ["Our DFT code then relaxed the perfect cell and four of the defect's structures in HSE06, on the same lattice but without dispersion forces. The perfect cell's atoms moved by up to 0.01 Å, which gained 0.00 eV, and the defect's structures were given the same moves beforehand. That hardly changed the gap.", "At each structure's end our DFT code searched for a lower electronic state, with the net spin free. The atoms were held in that search, so it can miss a state that is lower only once they have moved. For the states that count it found none more than 0.03 eV lower.", "With r²SCAN+rVV10, VASP also relaxed the states that are stable or nearly so in a larger supercell, of 96 atoms whose images lie 14.2 Å apart, and corrected them likewise. That changed their energies by +0.03 eV at +1 and +0.06 eV at 0. HSE06 wasn't run in that cell, and its energies at those charges are given the same changes. Any other charge takes the change of the nearest one that was repeated without a trapped carrier. Where its own electron is spread and not trapped, that state takes the change of the one without it.", "As the Fermi level rises through the gap, the defect's charge goes from +1 to 0. (+1/0) lies 2.78 eV above the valence-band top and 0.16 eV below the conduction-band bottom. No negative state was found to be stable in the gap (but no starting structure put a second electron into the first one's distortion).", "Counting from the valence-band top, the study from r²SCAN+rVV10's energies, in the same gap, has (+1/0) at 2.40 eV. That study's energy at a charge of 0 isn't plain r²SCAN's, whose self-interaction tends to spread a carrier. The trapped electron's energy is taken from its orbital, as calculated in the same structure without that carrier.", "At a charge of +1, it has 4 Se at 2.57 Å, where Zn had 4 Se at 2.47 Å. At a charge of 0, with one unpaired electron and 73% of the atoms' spin on one Sc, it has 4 Se at 2.62 Å, where Zn had 4 Se at 2.47 Å.", "At a charge of −1 it can rearrange, but the best such structure that was found misses being stable by 0.23 eV where it comes nearest: it has 4 Se at 2.57 to 2.74 Å and 1 Zn at 2.73 Å, where Zn had 4 Se at 2.47 Å, and lies 0.3 Å off the site, and one Zn atom has moved 1.4 Å towards the defect's site.", "The defect's own relaxation in HSE06 gained 0.00 eV at +1, 0.01 eV at 0 and 0.01 eV at −1. With self-interaction taken out, the study in r²SCAN traps an electron 0.54 eV from the conduction-band bottom, at a charge of 0. Methods can differ by half an eV or more on such a carrier, even on one structure.", "At a charge of 0 the defect can capture a hole from the valence-band top, which frees 2.78 eV. The atoms then move, by 1.7 amu^½ Å in mass-weighted distance, and give 0.29 eV to phonons, so the emission peaks at 2.49 eV. Of that relaxation, 0.12 eV is the correction for the cell's size, mostly for the ions' polarisation beyond it. The motion and its forces are only those within the cell. By the forces that set off that motion, the phonons' mean energy is 30 meV, and so the Huang–Rhys factor is 9.9. That makes the band 0.22 eV wide at half its height in the cold, and 0.31 eV at 300 K. The two states' parabolas cross 5.2 eV up, which is the classical barrier to capture without light. Any error in HSE06's gap passes into these energies. Stiff modes rule the phonons' mean energy, so the Huang–Rhys factor is a lower bound. This hybrid's light, as it's calculated here, wasn't checked against measurement.", "Where Sc has a partly filled d or f shell, its levels are less sure, since its starting structures and spins come from semilocal functionals, and a hybrid too can misplace such a shell. At a charge of −1 the extra electrons spread widely from each of the search's usual starting structures that settled in PBEsol, whose conduction band lies too low. So three distorted starting structures were relaxed again at a k-point where that band lies 0.62 eV higher. The lowest structure that kept those electrons localised was relaxed in r²SCAN+rVV10 at the usual k-point, and kept them there too.", "HSE06 often makes so wide a gap too narrow, by a few tenths of an eV or, in the widest, by over 2 eV, so levels may lie further from one edge or both than is given, and one just inside the true gap may be missed."], "on DD-RSH-CAM": ["Our DFT code then relaxed the perfect cell and four of the defect's structures in DD-RSH-CAM, on the same lattice but without dispersion forces. The perfect cell's atoms moved by up to 0.02 Å, which gained 0.04 eV, and the defect's structures were given the same moves beforehand. The valence-band top and the gap of 3.75 eV are DD-RSH-CAM's by our DFT code for the crystal's own cell, whose atoms were relaxed likewise, but on a k-mesh and with its symmetry kept. That widened the gap by 0.01 eV. DD-RSH-CAM's share of exact exchange falls from 100% at short range to 19% at long range, which is the inverse of the crystal's electronic permittivity, and is half way between at 0.4 Å.", "At each structure's end our DFT code searched for a lower electronic state, with the net spin free. The atoms were held in that search, so it can miss a state that is lower only once they have moved. For the states that count it found none more than 0.03 eV lower.", "With r²SCAN+rVV10, VASP also relaxed the states that are stable or nearly so in a larger supercell, of 96 atoms whose images lie 14.2 Å apart, and corrected them likewise. That changed their energies by +0.03 eV at +1 and +0.06 eV at 0. DD-RSH-CAM wasn't run in that cell, and its energies at those charges are given the same changes. Any other charge takes the change of the nearest one that was repeated without a trapped carrier. Where its own electron is spread and not trapped, that state takes the change of the one without it.", "No negative state was found to be stable in the gap (but no starting structure put a second electron into the first one's distortion).", "Counting from the valence-band top, the study from r²SCAN+rVV10's energies, in HSE06's gap of 2.9 eV, has (+1/0) at 2.40 eV. That puts (+1/0) 0.54 eV below HSE06's conduction-band bottom. That study's energy at a charge of 0 isn't plain r²SCAN's, whose self-interaction tends to spread a carrier. The trapped electron's energy is taken from its orbital, as calculated in the same structure without that carrier.", "At a charge of +1, it has 4 Se at 2.54 Å, where Zn had 4 Se at 2.47 Å. At a charge of 0, with one unpaired electron and 77% of the atoms' spin on one Sc, it has 4 Se at 2.62 Å, where Zn had 4 Se at 2.47 Å.", "At a charge of −1 it can rearrange, but the best such structure that was found misses being stable by 0.04 eV where it comes nearest: it has 4 Se at 2.58 to 2.74 Å and 1 Zn at 2.78 Å, where Zn had 4 Se at 2.47 Å, and lies 0.3 Å off the site, and one Zn atom has moved 1.4 Å towards the defect's site.", "The defect's own relaxation in DD-RSH-CAM gained 0.01 eV at +1, 0.01 eV at 0 and 0.03 eV at −1. With self-interaction taken out, the study in r²SCAN traps an electron 0.54 eV from the conduction-band bottom, at a charge of 0. Methods can differ by half an eV or more on such a carrier, even on one structure.", "Of that relaxation, 0.13 eV is the correction for the cell's size, mostly for the ions' polarisation beyond it. The motion and its forces are only those within the cell. By the forces that set off that motion, the phonons' mean energy is 30 meV, and so the Huang–Rhys factor is 11. That makes the band 0.24 eV wide at half its height in the cold, and 0.33 eV at 300 K. The two states' parabolas cross 6.5 eV up, which is the classical barrier to capture without light. Any error in DD-RSH-CAM's gap passes into these energies. Stiff modes rule the phonons' mean energy, so the Huang–Rhys factor is a lower bound. This hybrid's light, as it's calculated here, wasn't checked against measurement.", "Where Sc has a partly filled d or f shell, its levels are less sure, since its starting structures and spins come from semilocal functionals, and a hybrid too can misplace such a shell. At a charge of −1 the extra electrons spread widely from each of the search's usual starting structures that settled in PBEsol, whose conduction band lies too low. So three distorted starting structures were relaxed again at a k-point where that band lies 0.62 eV higher. The lowest structure that kept those electrons localised was relaxed in r²SCAN+rVV10 at the usual k-point, and kept them there too."]}, "run_times": ["HSE06 single point, with a search for lower states, in our DFT code, 2 runs (48 atoms): 80 to 129 s each on 8 vCPUs (AMD EPYC).", "HSE06 relaxation, with a search for lower states, in our DFT code, 5 runs (48 atoms): 86 to 479 s each on 8 vCPUs (AMD EPYC, Intel Xeon).", "HSE06 band edges of the host in our DFT code (4 atoms): 5 s on 16 vCPUs (AMD EPYC).", "HSE06 relaxation of the host's own cell in our DFT code (4 atoms): 27 s on 8 vCPUs (Intel Xeon).", "HSE06 band edges of the host in our DFT code (4 atoms): 19 s on 8 vCPUs (Intel Xeon).", "DD-RSH-CAM single point, with a search for lower states, in our DFT code, 2 runs (48 atoms): 106 to 221 s each on 8 vCPUs (AMD EPYC, Intel Xeon).", "DD-RSH-CAM relaxation, with a search for lower states, in our DFT code, 5 runs (48 atoms): 173 to 826 s each on 8 vCPUs (AMD EPYC).", "DD-RSH-CAM band edges of the host in our DFT code (4 atoms): 6 s on 16 vCPUs (AMD EPYC).", "DD-RSH-CAM relaxation of the host's own cell in our DFT code (4 atoms): 16 s on 8 vCPUs (Intel Xeon).", "DD-RSH-CAM band edges of the host in our DFT code (4 atoms): 14 s on 8 vCPUs (Intel Xeon).", "HSE06 single point of a reference in our DFT code, 2 runs (2 atoms): 15 to 18 s each on 8 vCPUs (AMD EPYC).", "r²SCAN+rVV10 single point, with a search for lower states, in our DFT code, 3 runs (48 atoms): 34 to 41 s each on 8 vCPUs (AMD EPYC).", "r²SCAN+rVV10 single point of a reference in our DFT code, 2 runs (2 atoms): 4 to 8 s each on 8 vCPUs (AMD EPYC)."]}